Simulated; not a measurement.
{"formula": "Ca2ZnN2", "space_group": "I4/mmm", "property": "surface energy and band edges", "of": {"face": "(1 0 1)", "termination": "Ca, with N at 0.66 Å beneath it as cut"}, "method": {"name": "r²SCAN on a slab, with HSE06 for the band edges that are marked so", "program": "dft", "known_error": "In our tests on ten faces, ionisation energies were on average 0.4 eV off in HSE06 and 0.8 in r²SCAN, and up to 1.1 and 1.7 too low (MgO), and seven faces' affinities 0.3 and 0.4 eV off on average, and up to 0.9 and 1.2; the surface energy is untested."}, "notes": ["The band edges are the crystal's own, and leave out the face's states in the gap.", "The cut breaks 17.2 Ca–N (2.53 Å) bonds per nm², for the two new faces together.", "The slab is bare and stoichiometric. A learned potential (PET-OMat) chose its cut and starting positions, from which r²SCAN relaxed it, with its middle held. A reconstruction may have been missed."], "caution": "Some of these results are doubtful; see the notes after them.", "structure": {"cell": {"a": 3.571, "c": 12.503}, "sites": [["Ca", "4e", 0, 0, 0.3369], ["Zn", "2a", 0, 0, 0], ["N", "4e", 0, 0, 0.1456]], "relaxed_in": "r²SCAN", "starting_structure": "a measured one from the Crystallography Open Database", "slab": {"atoms": 35, "thickness_A": 24.0, "surface_cell": {"a": 3.57, "b": 6.74, "gamma": 105.4}}}, "values": {"surface_energy_J_per_m2": 1.26, "ionisation_energy_eV": 2.06, "electron_affinity_eV": 1.05, "ionisation_energy_hse06_eV": 2.37, "electron_affinity_hse06_eV": 0.72, "gap_at_face_eV": 0.67, "filled_surface_states_above_valence_top_eV": 0.12, "empty_surface_states_below_conduction_bottom_eV": 0.23, "tensile_surface_stress_averaged_over_directions_N_per_m": -0.6, "outer_atoms_move_out_from_slab_middle_A": {"Ca": -0.2}}, "ground_state": {"method": "r²SCAN", "program": "dft", "energy_above_hull_meV_per_atom": 0, "magnetic_order": "none"}, "notes_on_the_results": {"notes": ["The lowest of the face's empty states lies only 1.28 eV under the vacuum level, and so may reach well outside the face.", "The remaining notes are on the crystal's structure and ground state.", "At its size, the gap in r²SCAN is typically 20 to 40% too narrow, by our tests, and can be under half the real one."]}, "run_times": {"this_property": ["The learned potential PET-OMat, first guess at the structure, which DFT may not use (5 atoms): 11 s on 4 vCPUs (Intel Xeon).", "The learned potential PET-OMat, screening and relaxations of candidate slabs, 3 runs (at most 128 atoms): from 26 s (1 face) to 2.9 min (13 faces) on 16 vCPUs, summing to 4.0 min.", "r²SCAN relaxation in a fixed cell, 3 runs (cell with vacuum): from 9 s (10 atoms, 25 k-points, 4 steps) to 54 s (30 atoms, 16 k-points, 4 steps) on 4 vCPUs, summing to 80 s.", "r²SCAN relaxation in a fixed cell, 3 runs (cell with vacuum): from 14 s (25 atoms, 15 k-points, 6 steps) to 32 s (35 atoms, 28 k-points, 5 steps) on 16 vCPUs (AMD EPYC), summing to 61 s.", "r²SCAN single point, 11 runs: from 5 s (5 atoms, 160 k-points) to 46 s (40 atoms, 16 k-points, cell with vacuum) on 4 vCPUs, summing to 3.3 min.", "r²SCAN single point, 2 runs (cell with vacuum): 15 s (25 atoms, 64 k-points) and 25 s (35 atoms, 40 k-points) on 16 vCPUs (AMD EPYC).", "r²SCAN single point with band energies, 2 runs (cell with vacuum): 33 s (40 atoms, 16 k-points, bands at 26 k-points) and 50 s (35 atoms, 40 k-points, bands at 38 k-points) on 16 vCPUs (AMD EPYC).", "r²SCAN single point with band energies, 3 runs: from 6 s (5 atoms, 243 k-points, bands at 1 k-point) to 32 s (15 atoms, 64 k-points, bands at 28 k-points, cell with vacuum) on 4 vCPUs (AMD EPYC), summing to 44 s.", "HSE06 single point with band energies (5 atoms, 243 k-points, bands at 4 k-points): 17 s on 16 vCPUs (AMD EPYC).", "HSE06 single point, 3 runs (cell with vacuum): from 33 s (10 atoms, 25 k-points) to 5.3 min (25 atoms, 15 k-points) on 16 vCPUs (AMD EPYC), summing to 10 min.", "Together these used 5.1 vCPU-hours.", "These runs were for 3 cuts of its faces together."]}}